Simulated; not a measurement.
{"material": "amorphous Sr₀.₇Al₀.₃O₁.₁₅ on 4H-SiC", "family": "amorphous insulators on GaN and silicon carbide", "design": {"channel": "4H-SiC", "host": "Sr", "guest": "Al", "share": 0.3, "nitrogen": 0}, "what": "one cell of amorphous Sr₀.₇Al₀.₃O₁.₁₅", "formula": "Al16Sr37O61", "method": "Quenched from the melt with the learned potential PET-MAD, which also gave the vibrations, and relaxed with its cell in r²SCAN (our DFT code). The gap with vibrations is from one snapshot, so its difference from the gap at rest is noisy. A gap is at Γ. It passes over one filled level for every 20 anions, and up to as many empty ones that are spread over fewer than ten atoms. Our DFT code is version 0.2.0, and VASP is version 6.6.1, in our patched build r10. PET-MAD gives forces in two ways, as the gradient of its energy and by a quicker direct prediction, which needn't agree with it. This cell was quenched with the gradient, and the glasses in the method's own check against measurements with the direct forces. The optical permittivity is from r²SCAN in VASP.", "check_against_measurements": {"summary": "Barriers for holes were compared with 18 photoemission values from three groups, mostly of simple oxides on GaN. A change of insulator within one group's values was 0.63 eV off, against 1.03 eV for predicting no change, but among the metal oxides alone it was hardly better than predicting no change. Barriers for electrons failed the same check (1.6 eV off, no better than no change), and oxynitrides, the interface's own dipole and the other properties are unchecked.", "properties": {"barrier for holes": {"bar": "missed, with an error in a change of 0.63 eV, where 0.5 was allowed and predicting no change gives 1.03", "least_change_taken_as_resolved": "0.65 eV"}}, "failed": {"barrier for electrons": "an error in a change of 1.63 eV, against a bar of 0.50 and 1.60 for predicting no change"}}, "known_limit": "Against 12 measured cases on GaN and SiC, ten of this method's conduction edges were within about 0.8 eV, as often high as low. MgO's was about 3 eV too low, and that of an oxide of Al and Ti 1.5 eV too high. So a change in the barrier for electrons between insulators was no better than predicting none.", "caveats": ["By our own rule, a cell is partly crystallised if its cations' strongest Bragg peak is over half a perfect crystal's. Glassy ones have 0.15 to 0.4 of it, and some lie between.", "The hybrid's gaps of these glasses can miss those of real films by about 2 eV either way. Silica's is 9.9 eV against a measured 8.9 (Afanas'ev and Stesmans, 2000), and MgO's barriers on GaN are 2.3 eV for holes and 0.1 for electrons, against a measured 1.2 and 2.8 (Supardan and colleagues, 2019)."], "quench_ps": 14.1, "partly_crystallised": false, "density_g_cm3": 3.966, "optical_permittivity_zz": 2.967, "gap_ev": {"r2scan": 3.313, "hse06": 4.292, "dielectric_dependent_pbe0": 5.788, "dielectric_dependent_pbe0_with_vibrations": 5.407}, "cations": {"Al": {"anions_around": 4.0, "median_bond_angstrom": 1.767}, "Sr": {"anions_around": 5.622, "median_bond_angstrom": 2.539}}, "largest_force_left_ev_angstrom": 0.025, "structure_from_learned_potential": {"lattice_angstrom": [[12.502, 0.0, 0.0], [0.0, 12.502, 0.0], [0.0, 0.0, 12.502]], "sites_fractional": [["Al", 0.8013, 0.4342, 0.87], ["O", 0.384, 0.8441, 0.7287], ["O", 0.6131, 0.7524, 0.4117], ["Sr", 0.2692, 0.507, 0.6887], ["O", 0.4493, 0.9227, 0.5197], ["O", 0.9677, 0.7864, 0.1169], ["Al", 0.3142, 0.3533, 0.1036], ["Al", 0.1297, 0.8108, 0.4317], ["O", 0.4785, 0.047, 0.7183], ["Sr", 0.6509, 0.8119, 0.866], ["O", 0.0711, 0.1889, 0.7933], ["O", 0.228, 0.0345, 0.2573], ["Sr", 0.8393, 0.6267, 0.1048], ["Sr", 0.7373, 0.755, 0.5888], ["Sr", 0.278, 0.593, 0.9949], ["O", 0.6366, 0.9453, 0.0074], ["O", 0.4095, 0.567, 0.352], ["Sr", 0.9361, 0.6467, 0.3795], ["Sr", 0.825, 0.2408, 0.6518], ["O", 0.5156, 0.6656, 0.8465], ["Sr", 0.1957, 0.522, 0.3246], ["Al", 0.8034, 0.5091, 0.6069], ["O", 0.3951, 0.3611, 0.9868], ["O", 0.3527, 0.2496, 0.1894], ["Al", 0.331, 0.3532, 0.862], ["Sr", 0.307, 0.8064, 0.229], ["O", 0.5502, 0.4773, 0.1928], ["O", 0.4327, 0.6676, 0.1311], ["O", 0.7757, 0.1146, 0.0781], ["O", 0.8583, 0.3953, 0.5478], ["O", 0.0489, 0.8708, 0.7673], ["O", 0.026, 0.5722, 0.1966], ["Sr", 0.1503, 0.1708, 0.9716], ["O", 0.182, 0.332, 0.6573], ["Sr", 0.3203, 0.0121, 0.8157], ["Sr", 0.5712, 0.5662, 0.008], ["O", 0.0788, 0.9418, 0.4429], ["O", 0.4641, 0.1765, 0.453], ["O", 0.429, 0.3822, 0.7627], ["Sr", 0.5734, 0.8146, 0.1387], ["Al", 0.4323, 0.5527, 0.2129], ["O", 0.9867, 0.2013, 0.0643], ["Sr", 0.1605, 0.2123, 0.243], ["O", 0.4146, 0.6312, 0.6494], ["O", 0.925, 0.0845, 0.2513], ["O", 0.624, 0.2327, 0.6111], ["Sr", 0.4254, 0.2118, 0.6414], ["Al", 0.9137, 0.9142, 0.7967], ["O", 0.0958, 0.757, 0.3024], ["O", 0.0689, 0.5204, 0.4717], ["Al", 0.4804, 0.9197, 0.6542], ["Sr", 0.5682, 0.5189, 0.7165], ["Sr", 0.8189, 0.9157, 0.0916], ["Sr", 0.6259, 0.5383, 0.3743], ["O", 0.0806, 0.7283, 0.5324], ["Al", 0.4063, 0.708, 0.7694], ["O", 0.2932, 0.218, 0.8272], ["O", 0.9469, 0.1714, 0.511], ["Sr", 0.8623, 0.0052, 0.4152], ["Sr", 0.0695, 0.3308, 0.5051], ["Al", 0.7332, 0.7733, 0.3408], ["O", 0.9036, 0.5043, 0.945], ["Sr", 0.4342, 0.7263, 0.481], ["O", 0.2321, 0.1002, 0.6447], ["O", 0.4512, 0.9261, 0.2355], ["Sr", 0.8851, 0.1424, 0.8977], ["O", 0.8732, 0.0285, 0.7201], ["O", 0.9283, 0.9523, 0.9324], ["O", 0.8954, 0.6171, 0.5909], ["O", 0.2802, 0.6809, 0.8258], ["O", 0.2248, 0.4422, 0.8665], ["O", 0.7821, 0.5124, 0.7498], ["O", 0.1762, 0.3305, 0.0827], ["O", 0.7688, 0.6464, 0.2856], ["O", 0.5544, 0.1655, 0.0546], ["Sr", 0.6378, 0.3027, 0.1704], ["Sr", 0.6725, 0.0509, 0.7015], ["O", 0.8664, 0.3204, 0.8221], ["Sr", 0.1873, 0.7744, 0.6874], ["Sr", 0.4038, 0.332, 0.3505], ["Sr", 0.3859, 0.0685, 0.1289], ["O", 0.6862, 0.1298, 0.8729], ["O", 0.8238, 0.8074, 0.775], ["Sr", 0.8215, 0.2745, 0.3914], ["Sr", 0.0636, 0.9534, 0.2449], ["O", 0.0836, 0.5798, 0.7063], ["O", 0.6992, 0.1129, 0.4373], ["O", 0.6242, 0.3212, 0.3787], ["O", 0.2685, 0.8121, 0.4277], ["O", 0.6976, 0.7084, 0.0236], ["O", 0.3192, 0.4792, 0.1684], ["Sr", 0.0478, 0.398, 0.8019], ["Al", 0.8805, 0.1738, 0.1523], ["Sr", 0.2964, 0.0138, 0.4439], ["O", 0.6085, 0.869, 0.6773], ["O", 0.8406, 0.3022, 0.2016], ["Sr", 0.1022, 0.8654, 0.9657], ["O", 0.716, 0.8826, 0.2557], ["Al", 0.0358, 0.6029, 0.578], ["O", 0.6803, 0.5576, 0.5608], ["Al", 0.0683, 0.7046, 0.1708], ["Al", 0.1907, 0.21, 0.7237], ["Sr", 0.9201, 0.6497, 0.7995], ["Al", 0.6018, 0.2118, 0.4705], ["O", 0.8347, 0.81, 0.432], ["O", 0.181, 0.7282, 0.0928], ["O", 0.6757, 0.4213, 0.932], ["O", 0.2069, 0.3385, 0.3721], ["Al", 0.6562, 0.0835, 0.0038], ["Sr", 0.56, 0.2748, 0.8919], ["O", 0.2387, 0.0015, 0.9881], ["Sr", 0.9917, 0.3978, 0.0961], ["Sr", 0.0422, 0.039, 0.6192], ["Sr", 0.5718, 0.9662, 0.3769]]}, "structure_after_r2scan": {"lattice_angstrom": [[12.611, -0.016, 0.008], [-0.016, 12.268, -0.299], [0.008, -0.299, 12.592]], "sites_fractional": [["Al", 0.8026, 0.4341, 0.8609], ["O", 0.3909, 0.8385, 0.7287], ["O", 0.612, 0.7568, 0.41], ["Sr", 0.2746, 0.5008, 0.6931], ["O", 0.4451, 0.9275, 0.5258], ["O", 0.9648, 0.7951, 0.1301], ["Al", 0.3134, 0.3518, 0.104], ["Al", 0.1394, 0.8044, 0.4336], ["O", 0.4814, 0.0542, 0.7234], ["Sr", 0.6492, 0.8176, 0.8689], ["O", 0.0704, 0.1827, 0.7873], ["O", 0.2175, 0.0187, 0.2539], ["Sr", 0.8365, 0.6292, 0.1019], ["Sr", 0.739, 0.7548, 0.5928], ["Sr", 0.2781, 0.5931, 0.9956], ["O", 0.6239, 0.949, 0.0214], ["O", 0.4207, 0.559, 0.35], ["Sr", 0.9341, 0.6461, 0.3775], ["Sr", 0.8197, 0.2482, 0.6419], ["O", 0.5287, 0.6627, 0.8352], ["Sr", 0.1951, 0.5228, 0.3193], ["Al", 0.8124, 0.5108, 0.5987], ["O", 0.3894, 0.3574, 0.9862], ["O", 0.3515, 0.248, 0.1872], ["Al", 0.3249, 0.3505, 0.8636], ["Sr", 0.3005, 0.8221, 0.223], ["O", 0.5566, 0.484, 0.1818], ["O", 0.4318, 0.6719, 0.1328], ["O", 0.7702, 0.1216, 0.081], ["O", 0.8682, 0.3939, 0.5385], ["O", 0.0395, 0.8481, 0.7847], ["O", 0.0196, 0.5723, 0.1907], ["Sr", 0.1475, 0.1728, 0.9656], ["O", 0.186, 0.3212, 0.6527], ["Sr", 0.3227, 0.0114, 0.816], ["Sr", 0.5722, 0.5709, 0.9984], ["O", 0.0908, 0.938, 0.4525], ["O", 0.4711, 0.184, 0.4559], ["O", 0.4214, 0.3809, 0.7668], ["Sr", 0.5734, 0.8166, 0.1532], ["Al", 0.4368, 0.5549, 0.2098], ["O", 0.9865, 0.1928, 0.0648], ["Sr", 0.1654, 0.2056, 0.2356], ["O", 0.4216, 0.6182, 0.641], ["O", 0.9123, 0.0966, 0.2588], ["O", 0.6112, 0.2767, 0.6196], ["Sr", 0.4183, 0.2126, 0.6409], ["Al", 0.9073, 0.9042, 0.8021], ["O", 0.0941, 0.7519, 0.3063], ["O", 0.0664, 0.517, 0.4605], ["Al", 0.4814, 0.9217, 0.6575], ["Sr", 0.5768, 0.4962, 0.7018], ["Sr", 0.8094, 0.9175, 0.0974], ["Sr", 0.6286, 0.5425, 0.37], ["O", 0.0986, 0.7253, 0.5369], ["Al", 0.4175, 0.699, 0.7623], ["O", 0.2893, 0.2129, 0.8242], ["O", 0.947, 0.1657, 0.5134], ["Sr", 0.8473, 0.0094, 0.4191], ["Sr", 0.0733, 0.3272, 0.5014], ["Al", 0.7331, 0.7802, 0.3457], ["O", 0.9017, 0.5073, 0.9398], ["Sr", 0.4349, 0.724, 0.4801], ["O", 0.2314, 0.0851, 0.6434], ["O", 0.4511, 0.9378, 0.2433], ["Sr", 0.8789, 0.1398, 0.8972], ["O", 0.8713, 0.0158, 0.7232], ["O", 0.9145, 0.9486, 0.9375], ["O", 0.9034, 0.621, 0.5872], ["O", 0.2954, 0.6673, 0.8225], ["O", 0.2155, 0.4365, 0.8698], ["O", 0.7933, 0.5045, 0.739], ["O", 0.1759, 0.3294, 0.0873], ["O", 0.769, 0.6526, 0.2822], ["O", 0.5527, 0.1753, 0.0521], ["Sr", 0.6437, 0.3082, 0.1686], ["Sr", 0.6751, 0.0545, 0.6964], ["O", 0.8673, 0.3138, 0.8185], ["Sr", 0.189, 0.7677, 0.7025], ["Sr", 0.4043, 0.3347, 0.3504], ["Sr", 0.3951, 0.068, 0.1209], ["O", 0.6835, 0.1205, 0.8752], ["O", 0.8166, 0.7973, 0.7768], ["Sr", 0.8266, 0.2726, 0.3848], ["Sr", 0.0471, 0.9517, 0.2668], ["O", 0.0889, 0.5729, 0.6983], ["O", 0.7007, 0.1256, 0.4744], ["O", 0.6318, 0.3226, 0.3767], ["O", 0.2754, 0.8062, 0.4153], ["O", 0.6965, 0.7185, 0.0285], ["O", 0.3214, 0.4823, 0.1674], ["Sr", 0.046, 0.3937, 0.7911], ["Al", 0.8797, 0.178, 0.152], ["Sr", 0.2898, 0.0094, 0.4469], ["O", 0.6101, 0.8745, 0.6764], ["O", 0.8448, 0.3131, 0.1985], ["Sr", 0.0913, 0.875, 0.9796], ["O", 0.7181, 0.8969, 0.2717], ["Al", 0.0421, 0.6007, 0.5724], ["O", 0.6906, 0.5575, 0.5537], ["Al", 0.0643, 0.7058, 0.1721], ["Al", 0.1901, 0.2009, 0.7203], ["Sr", 0.9275, 0.6497, 0.7964], ["Al", 0.6028, 0.2322, 0.4817], ["O", 0.835, 0.8138, 0.4381], ["O", 0.1727, 0.729, 0.0901], ["O", 0.6742, 0.4239, 0.9135], ["O", 0.2109, 0.3358, 0.3702], ["Al", 0.6522, 0.0862, 0.0065], ["Sr", 0.555, 0.2712, 0.8863], ["O", 0.2401, 0.0059, 0.9852], ["Sr", 0.9929, 0.3989, 0.0877], ["Sr", 0.0356, 0.0337, 0.6215], ["Sr", 0.564, 0.9798, 0.3893]]}, "run_times": ["r²SCAN and HSE06 on the channel's crystal in our DFT code (8 atoms): 8 s on 16 vCPUs (Intel Xeon).", "melt and quench of the insulator on the channel with PET-MAD, 10 runs (281 atoms): 863 to 1,657 s each on 16 vCPUs (AMD EPYC, Intel Xeon).", "r²SCAN relaxation of the stack in our DFT code, 10 runs (377 atoms): 230 to 572 s each on 16 vCPUs (AMD EPYC, Intel Xeon).", "melt, quench and vibrations of the glass with PET-MAD, on its energy's gradient, 6 runs (114 atoms): 4,224 to 4,443 s each on 4 vCPUs (AMD EPYC).", "r²SCAN relaxation of the glass in our DFT code, 6 runs (114 atoms): 127 to 540 s each on 16 vCPUs (AMD EPYC, Intel Xeon).", "levels of the glass in our DFT code, once with HSE06 and twice with dielectric-dependent PBE0, 6 runs (114 atoms): 255 to 593 s each on 16 vCPUs (AMD EPYC, Intel Xeon)."]}